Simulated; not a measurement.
{"series": "Ce on Y's site in different crystals", "what_changes": "the host, in order of its band gap", "about": "These values are gathered from the members' own records, and the series may have further members that aren't given here. A pair of members is compared in the methods that have both. The methods disagree on it if two put it in opposite orders, each by more than any stated margin, and it's otherwise too close to tell if one is within that margin. Signs are counted likewise. A percentage is null where the mean size is within the margin. Agreement between methods doesn't show that they're right.", "quantities": [{"quantity": "the donor level, at which it stops being positive, in eV below the conduction-band bottom", "methods_and_checks": ["Each member is one guest atom in a supercell at one k-point, corrected for the cell's size, and usually by a larger cell in r²SCAN, which in narrow gaps has four. With VASP its structures were searched for in PBEsol and relaxed in r²SCAN, with rVV10 where that is named. The hybrids HSE06 and DD-RSH-CAM, in our DFT code, start mainly from those and from each other's, and r²SCAN's levels are set against HSE06's band edges, so the three aren't independent. Spin–orbit coupling is left out. Where an element has several sites, members may be on different ones. A value that isn't settled is left out, and the members' own records have further doubts. On 104 measured levels r²SCAN was 14% of the gap off on average, which passed our mark. It missed on 3d metals on a site and in Ge. On 105 measured levels HSE06 was 13% of the gap off on average, which passed our mark. It missed on 3d metals on a site, on interstitials and in Ge. On 98 measured levels DD-RSH-CAM was 16% of the gap off on average, which passed our mark. It missed on 3d metals on a site, on interstitials, in Ge, on single acceptors, on interstitial hydrogen and on 3d metals. The tests of the method as it's run here weren't blind: the calculation, and our rules for which values count, were refined after results on those cases had been seen, though nothing was fitted to them. In earlier blind tests against measurement, all three passed our mark on hydrogen and missed it on single donors, and r²SCAN passed it on 3d metals and missed it on single acceptors. A level in the gap is never negative, so the tally of signs says nothing here."], "members": [{"member": "YAl3N4 (Cm)", "r²SCAN": 1.22, "HSE06": 1.45, "DD-RSH-CAM": 1.34}, {"member": "Y2O3 (Ia-3)", "r²SCAN": 2.22, "HSE06": 2.54, "DD-RSH-CAM": 2.94}, {"member": "Y3Al5O12 (Ia-3d)", "r²SCAN": 2.79, "HSE06": 3.22, "DD-RSH-CAM": 3.88}, {"member": "YOF (R-3m)", "r²SCAN": 3.31, "HSE06": 3.65, "DD-RSH-CAM": 4.39}], "agreement": {"margin": 0.05, "all methods": {"on_each_member's_sign": {"agree": 4, "disagree": 0}, "on_each_pair's_order": {"agree": 6, "disagree": 0}}, "HSE06 against r²SCAN": {"on_each_member's_sign": {"agree": 4, "disagree": 0}, "on_each_pair's_order": {"agree": 6, "disagree": 0}, "mean_difference": 0.33, "mean_absolute_difference_as_percent_of_the_mean_size": 13.8, "mean_absolute_difference_in_changes_between_members_as_percent_of_their_mean_size": 9.1}, "DD-RSH-CAM against r²SCAN": {"on_each_member's_sign": {"agree": 4, "disagree": 0}, "on_each_pair's_order": {"agree": 6, "disagree": 0}, "mean_difference": 0.752, "mean_absolute_difference_as_percent_of_the_mean_size": 31.6, "mean_absolute_difference_in_changes_between_members_as_percent_of_their_mean_size": 47.8}}}, {"quantity": "the acceptor level, at which it turns negative, in eV above the valence-band top", "methods_and_checks": ["Each member is one guest atom in a supercell at one k-point, corrected for the cell's size, and usually by a larger cell in r²SCAN, which in narrow gaps has four. With VASP its structures were searched for in PBEsol and relaxed in r²SCAN, with rVV10 where that is named. The hybrids HSE06 and DD-RSH-CAM, in our DFT code, start mainly from those and from each other's, and r²SCAN's levels are set against HSE06's band edges, so the three aren't independent. Spin–orbit coupling is left out. Where an element has several sites, members may be on different ones. A value that isn't settled is left out, and the members' own records have further doubts. On 104 measured levels r²SCAN was 14% of the gap off on average, which passed our mark. It missed on 3d metals on a site and in Ge. On 105 measured levels HSE06 was 13% of the gap off on average, which passed our mark. It missed on 3d metals on a site, on interstitials and in Ge. On 98 measured levels DD-RSH-CAM was 16% of the gap off on average, which passed our mark. It missed on 3d metals on a site, on interstitials, in Ge, on single acceptors, on interstitial hydrogen and on 3d metals. The tests of the method as it's run here weren't blind: the calculation, and our rules for which values count, were refined after results on those cases had been seen, though nothing was fitted to them. In earlier blind tests against measurement, all three passed our mark on hydrogen and missed it on single donors, and r²SCAN passed it on 3d metals and missed it on single acceptors. A level in the gap is never negative, so the tally of signs says nothing here."], "members": [{"member": "YAl3N4 (Cm)", "note": "None was found in each method."}, {"member": "Y2O3 (Ia-3)", "r²SCAN": 5.33, "HSE06": 5.38, "DD-RSH-CAM": 6.4}, {"member": "Y3Al5O12 (Ia-3d)", "r²SCAN": 6.08, "HSE06": 6.18, "DD-RSH-CAM": 7.48}, {"member": "YOF (R-3m)", "r²SCAN": 6.04, "HSE06": 6.13, "DD-RSH-CAM": 7.42}], "agreement": {"margin": 0.05, "all methods": {"on_each_member's_sign": {"agree": 3, "disagree": 0}, "on_each_pair's_order": {"agree": 2, "disagree": 0, "too_close_to_tell": 1}}, "HSE06 against r²SCAN": {"on_each_member's_sign": {"agree": 3, "disagree": 0}, "on_each_pair's_order": {"agree": 2, "disagree": 0, "too_close_to_tell": 1}, "mean_difference": 0.08, "mean_absolute_difference_as_percent_of_the_mean_size": 1.4, "mean_absolute_difference_in_changes_between_members_as_percent_of_their_mean_size": 6.7}, "DD-RSH-CAM against r²SCAN": {"on_each_member's_sign": {"agree": 3, "disagree": 0}, "on_each_pair's_order": {"agree": 2, "disagree": 0, "too_close_to_tell": 1}, "mean_difference": 1.28, "mean_absolute_difference_as_percent_of_the_mean_size": 22.1, "mean_absolute_difference_in_changes_between_members_as_percent_of_their_mean_size": 44.0}}}, {"quantity": "formation energy from the elements at 0 K, with the Fermi level in mid-gap, in eV", "methods_and_checks": ["The guest comes from its element at 0 K, and any atom that it replaces returns to its own, so no compound limits their chemical potentials. The Fermi level is in the middle of HSE06's gap, and each method has its own lowest charge there. The elements have r²SCAN's structures and magnetic orders in each method, but for weak moments and moves worth under 0.05 eV, and any change that r²SCAN found in a larger supercell is added in each. Unless it's noted otherwise, the r²SCAN and rev-vdW-DF2 values are VASP's, shifted by our DFT code's difference from it on single points in r²SCAN. The HSE06 value comes from the same code and supercells as its levels, with no dispersion forces. The rev-vdW-DF2 value comes from single points in VASP on r²SCAN's structures and spins, at each charge within 0.5 eV of the lowest in r²SCAN. HSE06's and rev-vdW-DF2's formation energies haven't been checked against measurements."], "members": [{"member": "YAl3N4 (Cm)", "note": "HSE06's value rests on elemental Ce and Y, and a hybrid is poorly suited to a metal with partly filled d bands.", "r²SCAN": 0.66, "HSE06": 0.2, "rev-vdW-DF2": 0.89}, {"member": "Y2O3 (Ia-3)", "note": "HSE06's value rests on elemental Ce and Y, and a hybrid is poorly suited to a metal with partly filled d bands.", "r²SCAN": 0.05, "HSE06": -0.42, "rev-vdW-DF2": 0.23}, {"member": "Y3Al5O12 (Ia-3d)", "note": "The charge in mid-gap is +1 in r²SCAN, 0 in HSE06, +1 in rev-vdW-DF2. HSE06's value rests on elemental Ce and Y, and a hybrid is poorly suited to a metal with partly filled d bands.", "r²SCAN": 0.58, "HSE06": 0.09, "rev-vdW-DF2": 0.7}, {"member": "YOF (R-3m)", "r²SCAN": 0.6, "rev-vdW-DF2": 0.8}], "agreement": {"margin": 0.1, "all methods": {"on_each_member's_sign": {"agree": 2, "disagree": 1, "too_close_to_tell": 1}, "on_each_pair's_order": {"agree": 3, "disagree": 0, "too_close_to_tell": 3}}, "rev-vdW-DF2 against r²SCAN": {"on_each_member's_sign": {"agree": 3, "disagree": 0, "too_close_to_tell": 1}, "on_each_pair's_order": {"agree": 3, "disagree": 0, "too_close_to_tell": 3}, "mean_difference": 0.182, "mean_absolute_difference_as_percent_of_the_mean_size": 38.6, "mean_absolute_difference_in_changes_between_members_as_percent_of_their_mean_size": 18.9}, "HSE06 against r²SCAN": {"on_each_member's_sign": {"agree": 1, "disagree": 0, "too_close_to_tell": 2}, "on_each_pair's_order": {"agree": 2, "disagree": 0, "too_close_to_tell": 1}, "mean_difference": -0.473, "mean_absolute_difference_as_percent_of_the_mean_size": 110.1, "mean_absolute_difference_in_changes_between_members_as_percent_of_their_mean_size": 4.9}}}]}